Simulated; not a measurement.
{"formula": "Fe3Ni3Al2", "space_group": "Pmmm", "property": "relaxed structure and formation energy", "method": {"name": "r²SCAN", "program": "dft", "known_error": "On magnetic metals in our tests, it missed measured formation enthalpies by 0.08 eV per atom and volumes by 2% on average. Its competing phases and elements may have used any of our builds. Put on one zero, their energies agreed within 0.13 meV per atom in nine of ten, but about one magnetic run in fifty ended in another state."}, "notes": ["A learned potential took the relaxation's first steps, and DFT finished it. No distortion of lower symmetry was looked for, except any that an order of spins or orbitals brings, so the crystal may be unstable against one.", "The hull is built from a list of measured and predicted phases of these elements, in the same method. Most of those were relaxed by a learned potential and then loosely by DFT, which in a few left the potential's cell as it was.", "In our tests the cohesive energies of 22 transition metals missed by 0.4 eV per atom on average, and a compound carries its elements' errors in proportion.", "The states at the Fermi level are averaged over about 0.1 eV.", "A label such as Fe1 counts that element's sites, in the structure's order.", "The formation energy is relative to ferromagnetic bcc Fe, ferromagnetic fcc Ni and fcc Al.", "Our list of phases has no other structure of this formula, so none was compared.", "r²SCAN puts the magnetic metals Cr, Fe and Co too low in energy beside many of their compounds, so one that has been made can seem unstable, most of all where that element is among its competing phases. In our tests, the formation energies of CoSb, Co₂P, Zr₂Co, HfCo₂, FeGe, FeSi and Cr₃Si lay about 0.1 to 0.2 eV per atom above measured ones, but those of Pt's alloys with Cr or Fe (CrPt₃, FePt, FePt₃ and Fe₃Pt) lay about as far below.", "r²SCAN can give a metal moments that are too large, or that the real one lacks, and can choose the wrong order."], "structure": {"cell": {"a": 3.993, "b": 4.062, "c": 5.77}, "sites": [["Fe", "1a", 0, 0, 0], ["Fe", "2s", 0.5, 0, 0.248], ["Ni", "1c", 0, 0, 0.5], ["Ni", "1f", 0.5, 0.5, 0], ["Ni", "1h", 0.5, 0.5, 0.5], ["Al", "2r", 0, 0.5, 0.2536]], "relaxed_in": "r²SCAN", "before_relaxation": {"source": "a calculated one from the Alexandria database", "space_group": "Pmmm", "cell": {"a": 4.019, "b": 4.091, "c": 5.75}, "sites": [["Fe", "1a", 0, 0, 0], ["Fe", "2s", 0.5, 0, 0.2478], ["Ni", "1c", 0, 0, 0.5], ["Ni", "1f", 0.5, 0.5, 0], ["Ni", "1h", 0.5, 0.5, 0.5], ["Al", "2r", 0, 0.5, 0.253]]}}, "values": {"formation_energy_eV_per_atom": -0.298, "energy_above_hull_meV_per_atom": 75, "cohesive_energy_eV_per_atom": 4.69, "band_gap_eV": 0.0, "states_at_fermi_level_per_eV_per_atom": 0.66, "unenhanced_sommerfeld_coefficient_mJ_per_K2_per_mol_of_atoms": 1.57, "density_g_per_cm3": 7.05, "volume_Å3_per_atom": 11.7, "magnetic_order": "ferromagnetic", "kind_of_order_is_decided_in_this_method": true, "net_moment_μB_per_formula_unit": 9.55, "dimensions_of_bonding": 3, "is_polar": false, "nearest_neighbours_Å": {"Ni–Al": 2.45, "Fe–Fe": 2.46, "Fe–Ni": 2.47}, "neighbours": {"Fe1": "4 Fe at 2.46 Å, 4 Al at 2.50 Å and 6 Ni (4 at 2.85 and 2 at 2.89 Å)", "Fe2": "4 Fe (2 at 2.46, 1 at 2.86 and 1 at 2.91 Å), 6 Ni (2 at 2.47, 2 at 2.48 and 2 at 2.50 Å) and 4 Al at 2.85 Å", "Ni1": "6 Fe (4 at 2.47 and 2 at 2.89 Å), 4 Al at 2.48 Å and 4 Ni at 2.85 Å", "Ni2": "4 Al at 2.48 Å, 8 Fe (4 at 2.48 and 4 at 2.85 Å) and 2 Ni at 2.89 Å", "Ni3": "4 Al at 2.45 Å, 4 Fe at 2.50 Å and 6 Ni (4 at 2.85 and 2 at 2.89 Å)", "Al": "6 Ni (2 at 2.45 and 4 at 2.48 Å), 6 Fe (2 at 2.50 and 4 at 2.85 Å) and 2 Al at 2.84 and 2.93 Å"}, "lowest_mixture_of_other_formulas": [{"formula": "Fe8Ni", "space_group": "I4/mmm", "share_of_atoms": 0.422, "formation_energy_eV_per_atom": -0.044, "structure_is_from": "Alexandria"}, {"formula": "Ni5Al3", "space_group": "Cmmm", "share_of_atoms": 0.312, "formation_energy_eV_per_atom": -0.559, "structure_is_from": "the Materials Project"}, {"formula": "NiAl", "space_group": "Pm-3m", "share_of_atoms": 0.266, "formation_energy_eV_per_atom": -0.676, "structure_is_from": "the Materials Project"}], "energy_above_that_mixture_meV_per_atom": 75}, "run_times": {"relaxation_and_ground_state": ["The learned potential PET-OMat, first guess at the structure, which DFT may not use (8 atoms): 8 s on 4 vCPUs (AMD EPYC).", "r²SCAN single point, 13 runs (8 atoms): from 5 s (480 k-points, light settings) to 14 s (480 k-points, spin-polarised, light settings) on 4 vCPUs (AMD EPYC), summing to 2.3 min.", "r²SCAN single point, 19 runs (spin-polarised): from 6 s (16 atoms, 240 k-points, light settings) to 29 s (16 atoms, 245 k-points, light settings) on 16 vCPUs, summing to 4.2 min.", "r²SCAN relaxation, 6 runs (spin-polarised): from 9 s (8 atoms, 392 k-points, 6 steps) to 37 s (16 atoms, 486 k-points, 6 steps) on 16 vCPUs, summing to 2.1 min.", "r²SCAN single point with band energies (8 atoms, 972 k-points, bands at 374 k-points, spin-polarised): 18 s on 16 vCPUs (Intel Xeon).", "Together these used 1.9 vCPU-hours."]}}